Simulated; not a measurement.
{"formula": "La6Sb4O12Te3", "space_group": "Fd-3m", "property": "refractive index and optical absorption", "method": {"name": "r²SCAN by independent particles, moved to HSE06's gap, without excitons, local fields, phonons or spin–orbit coupling", "program": "dft", "known_error": "In our tests on 54 crystals with direct gaps over 1.2 eV, it missed the refractive index measured below the gap by 3% on average, while Abbe numbers were about a quarter too high, and absorption near the edge was often only half the measured."}, "notes": ["If p, d or f levels of Sb and Te form a band edge, spin–orbit coupling mixes them, which can brighten a weak or forbidden transition, though not one that parity forbids. r²SCAN misplaces the f levels of La, so the transitions from or to them are unreliable.", "The onsets share the error of HSE06's gap. In our tests on 150 semiconductors to which it gave 1 to 4 eV, HSE06 missed the measured gap by 0.3 eV on average, and was up to about 1 eV too narrow in ionic ones."], "caution": "Some of these results are doubtful; see the notes after them.", "structure": {"origin_choice": 2, "cell": {"a": 15.726}, "sites": [["La", "48f", 0.3281, 0.125, 0.125], ["Sb", "32e", 0.2834, 0.2834, 0.2834], ["O", "96g", 0.0311, 0.0311, 0.8449], ["Te", "8a", 0.125, 0.125, 0.125], ["Te", "16d", 0.5, 0.5, 0.5]], "relaxed_in": "r²SCAN", "starting_structure": "a guess, made by putting other elements into another crystal's structure, and relaxing or resizing it with learned potentials"}, "values": {"refractive_index_at_long_wavelengths": 2.6, "electronic_permittivity": 6.78, "refractive_index_at_589_nm": 2.87, "abbe_number": null, "onset_of_direct_absorption_at_1_per_μm_eV": 1.62, "onset_above_band_gap_eV": 0.5, "onset_of_direct_absorption_at_10_per_μm_eV": 2.55, "direct_absorption_at_589_nm_per_μm": 3.9, "efficiency_of_an_ideal_solar_cell_0.5_μm_thick_by_direct_absorption_percent": 18.1}, "ground_state": {"method": "r²SCAN", "program": "dft", "energy_above_hull_meV_per_atom": 0, "magnetic_order": "none"}, "notes_on_the_results": {"notes": ["Every transition is moved up by 0.30 eV, which makes the least direct gap 1.12 eV, as in HSE06. That is also its band gap.", "The transition across r²SCAN's least direct gap, at Γ, is forbidden or nearly so: its Kane energy 2|p|²/m is under 0.01 eV. The first transition at that point whose mean Kane energy is 1 eV or more lies 0.47 eV higher.", "Direct absorption that is under 1 per μm, but can still matter in a thick piece, begins at the least direct gap of 1.12 eV.", "Up to 8 eV, the mean ε₂, smoothed by 0.1 eV, has peaks of 2.4 at 2.7 eV and 8.8 at 4.8 eV.", "Light of 589 nm lies above the direct gap, so the index there is the real part of a complex one, which we haven't tested and which can change fast with the wavelength. The index rises by 0.1955 from 656 to 486 nm, for an Abbe number of 9.6, which doesn't count, since the crystal absorbs at or near those wavelengths.", "Sunlight (AM1.5G) offers 43.7 mA/cm² above the band gap of 1.12 eV, of which a film 500 nm thick on a mirror, with no reflection at its front, absorbs 24.2. With only the radiative loss of a perfect absorber with that gap, a film's efficiency would be 18.1%.", "The remaining notes are on the crystal's structure and ground state.", "At its size, the gap in r²SCAN is typically 20 to 40% too narrow, by our tests, and can be under half the real one."]}, "run_times": {"this_property": ["HSE06 single point (50 atoms, 2×2×2 k-mesh): 29 s on 32 vCPUs (Intel Xeon).", "r²SCAN single point with independent-particle optics (50 atoms, 4×4×4 k-mesh, 577 bands, k·p interpolation between the k-points): 1.9 min on 16 vCPUs (AMD EPYC).", "r²SCAN single point with independent-particle optics (50 atoms, 4×4×4 k-mesh, 1 k-point for the optics, 213 empty bands): 49 s on 16 vCPUs (AMD EPYC).", "Together these used 59 vCPU-minutes."]}}